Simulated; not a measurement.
{"formula": "Na3Ce2ThTe6", "space_group": "C2/m", "property": "band gap", "method": {"name": "HSE06, without phonons or spin–orbit coupling", "program": "dft", "known_error": "In our tests HSE06 left no gap in two magnets that are measured to have one of about 1 eV or more."}, "notes": ["The calculation keeps the crystal's symmetry, so it could miss a gap that needs orbitals or charges to order, or atoms to pair.", "The remaining notes are on the crystal's structure and ground state.", "r²SCAN leaves the 4f electron of trivalent Ce at the Fermi level, which can make an insulator a metal. A partly filled 4f shell has several states in r²SCAN, and a calculation can end in one that is up to 0.1 eV per atom above the lowest.", "r²SCAN+rVV10 can give a metal moments that are too large, or that the real one lacks, and can choose the wrong order."], "caution": "The crystal's structure or ground state is in some doubt; see the notes after the results.", "values": {"band_gap_eV": 0.0}, "structure": {"cell": {"a": 7.846, "b": 13.581, "c": 7.896, "beta": 109.36}, "sites": [["Na", "2a", 0, 0, 0], ["Na", "4g", 0, 0.3315, 0], ["Ce", "4h", 0, 0.1665, 0.5], ["Th", "2d", 0, 0.5, 0.5], ["Te", "4i", 0.2553, 0, 0.7463], ["Te", "8j", 0.2457, 0.3364, 0.7466]], "relaxed_in": "r²SCAN+rVV10", "starting_structure": "a calculated one from the Alexandria database"}, "ground_state": {"method": "r²SCAN+rVV10", "program": "dft", "energy_above_hull_meV_per_atom": 15, "band_gap_eV": 0.0, "band_gap_with_spin_orbit_eV": 0.0, "magnetic_order": "ferromagnetic", "kind_of_order_is_decided_in_this_method": false}, "notes_on_the_results": {"notes": ["Neither spin has a gap at the Fermi level in HSE06.", "The remaining notes are on the crystal's structure and ground state.", "The magnetic order is undecided, since the states that were compared may fill their orbitals differently.", "The ground state's Fermi level lies about 0.4 eV above a gap of about 0.3 eV, with 1 electron between them for every 12 atoms."]}, "run_times": {"this_property": ["HSE06 single point with band energies (12 atoms, 36 k-points, bands at 9 k-points, spin-polarised): 11 min on 16 vCPUs (AMD EPYC).", "HSE06 single point with band energies (12 atoms, 36 k-points, bands at 9 k-points, spin-polarised): 6.3 min on 32 vCPUs (Intel Xeon).", "PBEsol+U single point, 2 runs (12 atoms, 8 k-points, spin-polarised): 36 s to 4.4 min each on 4 vCPUs (Intel Xeon).", "PBEsol+U search for the lowest filling of the orbitals (12 atoms, 8 k-points, spin-polarised, light settings): 79 s on 4 vCPUs (Intel Xeon).", "Together these used 6.8 vCPU-hours."]}}